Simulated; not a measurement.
{"formula": "NaMg2InSe4", "space_group": "I-42m", "property": "band gap", "method": {"name": "HSE06, without phonons or spin–orbit coupling, but for the values that name the coupling", "program": "dft", "known_error": "In our tests on 150 semiconductors to which it gave 1 to 4 eV, HSE06 missed the measured gap by 0.3 eV on average, and was up to about 1 eV too narrow in ionic ones."}, "notes": ["The change that spin–orbit coupling makes to the gap is from HSE06 made self-consistent with it.", "In our tests on 16 gaps under 4 eV, HSE06 with the coupling was 0.2 eV narrower than measured on average, and it can be 1 eV narrower in an ionic crystal."], "values": {"band_gap_eV": 3.02, "gap_type": "direct", "valence_top_at": "Γ", "conduction_bottom_at": "Γ", "least_direct_gap_eV": 3.02, "band_gap_with_spin_orbit_eV": 2.89, "least_direct_gap_with_spin_orbit_eV": 2.89}, "structure": {"cell": {"a": 6.221, "c": 11.538}, "sites": [["Na", "2a", 0, 0, 0], ["Mg", "4d", 0, 0.5, 0.25], ["In", "2b", 0, 0, 0.5], ["Se", "8i", 0.236, 0.236, 0.3665]], "relaxed_in": "r²SCAN+rVV10", "starting_structure": "a calculated one from the Alexandria database"}, "ground_state": {"method": "r²SCAN+rVV10", "program": "dft", "energy_above_hull_meV_per_atom": 50, "band_gap_eV": 2.57, "magnetic_order": "none"}, "run_times": {"this_property": ["HSE06 single point with band energies (8 atoms, 75 k-points, bands at 4 k-points): 30 s on 16 vCPUs (Intel Xeon).", "r²SCAN+SOC single point with band energies (8 atoms, 32 k-points, with a search for the band edges over many further k-points): 8 s on 16 vCPUs (Intel Xeon).", "HSE06+SOC single point (8 atoms, 75 k-points): 1.7 min on 16 vCPUs (AMD EPYC).", "r²SCAN single point, 2 runs (8 atoms): 5 s (75 k-points) and 7 s (200 k-points) on 4 vCPUs (AMD EPYC).", "r²SCAN single point with band energies, 2 runs (8 atoms, 75 k-points): 6 s (bands at 3 k-points) and 14 s (bands at 49 k-points) on 4 vCPUs (Intel Xeon).", "Together these used 39 vCPU-minutes."]}}